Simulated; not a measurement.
{"formula": "Ba2SnBiAs", "space_group": "P2_1/m", "property": "optical response and colour of a metal", "method": {"name": "r²SCAN+rVV10", "program": "dft", "known_error": "In our tests on 21 metals, its reflectance near 633 nm missed the measured one by 4 percentage points in the median, but by 19 to 28 in copper, TiN and AuAl₂, and in an earlier test by 38 in VN."}, "notes": ["The spectrum is that of independent particles, without local fields or spin–orbit coupling. The free electrons' damping isn't calculated, but taken as 0.1 eV. The transitions between bands are smeared by 0.1 eV, and their lifetimes, which would smooth peaks and dips, are left out.", "A reflectance is a flat surface's at normal incidence, and the colour is that of its mirror reflection in daylight. They and ε are means over polarisations. The film is free-standing and has that mean ε, and the sunlight is AM1.5G. The sphere is far smaller than the wavelength, and a value for a range is a mean over photon energy."], "caution": "The crystal's structure or ground state is in some doubt; see the notes after the results.", "structure": {"cell": {"a": 7.951, "b": 4.71, "c": 11.058, "beta": 108.49}, "sites": [["Ba", "2e", 0.2306, 0.25, 0.3913], ["Ba", "2e", 0.2279, 0.25, 0.9854], ["Sn", "2e", 0.4975, 0.25, 0.7979], ["Bi", "2e", 0.7038, 0.25, 0.3453], ["As", "2e", 0.8333, 0.25, 0.8153]], "relaxed_in": "r²SCAN+rVV10", "starting_structure": "a calculated one from the Alexandria database"}, "values": {"unscreened_plasma_energy_of_free_electrons_eV": null, "polarisation_of_plasmon_and_onset": "none, as they are those of the mean ε", "lowest_plasmon_eV": null, "interband_onset_eV": 0.38, "reflectance_percent": {"450 nm": 42, "550 nm": 38, "633 nm": 38, "650 nm": 37}, "permittivity_at_633_nm": {"ε1": 12, "ε2": 9.4}, "interband_ε2": {"0.5 eV": 2.9, "0.75 eV": 4.8, "1 eV": 4.3, "1.25 eV": 6.0, "1.5 eV": 6.2, "2 eV": 9.8, "3 eV": 13, "5 eV": 7.0}, "colour_CIELAB": {"L*": 68, "a*": 2, "b*": -4, "C*": 4}, "sunlight_absorbed_by_an_opaque_piece_percent": 63, "daylight_through_a_10_nm_film_percent": 36, "width_of_hyperbolic_range_eV": 0.0, "absorption_of_a_small_sphere_in_water_um2_per_um3": {"400 to 700 nm": 10, "700 to 1350 nm": 2.6}, "mean_interband_ε2_from_800_to_2500_nm": 5.0}, "ground_state": {"method": "r²SCAN+rVV10", "program": "dft", "energy_above_hull_meV_per_atom": 51, "magnetic_order": "none"}, "notes_on_the_results": {"notes": ["In this method it is a semimetal, whose few free carriers depend on how the Fermi level is smeared. Their plasma energy comes out about 0.7 eV (1.0 along b, 0.6 perpendicular to the bc plane and 0.4 along c), which is too rough to count as a value, and the plasmon gets none either.", "Up to 8 eV, the mean ε₂ of the transitions between bands has local peaks of 14 at 2.8 eV and 12 at 3.8 eV. It first reaches 1 at 0.38 eV.", "At 633 nm, depending on the polarisation, the reflectance runs from 34 to 41%, a contrast of 7 points.", "The absorption of a small sphere of it in water has no strong, clear peak between 0.5 and 5 eV, but rises to 77 μm² per μm³ by 5 eV. The sphere's plasmon needs ε₁ near −3.5 and a small ε₂.", "From 3.78 eV to 4.91 eV, ε₁ is negative for one polarisation and positive for another. But to count as hyperbolic it has to be larger in size than ε₂ in both, and no such range is 0.05 eV wide. Within that stretch it comes nearest at 4.44 eV, where ε is −3.4 + 9.3i at 49° from c and 2.8 + 8.9i at 31° from a.", "The remaining notes are on the crystal's structure and ground state.", "The ground state's bands, in r²SCAN+rVV10, touch or overlap only slightly, and that functional can close a real gap."]}, "run_times": {"this_property": ["r²SCAN+rVV10 single point with independent-particle optics (10 atoms, 144 k-points, 123 empty bands): 32 min on 16 vCPUs (AMD EPYC)."]}}